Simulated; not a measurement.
{"series": "Loss of OiPr from Sb(OiPr)Z2 as a radical, in the gas", "what_changes": "the ligand Z, which stays", "about": "These values are gathered from the members' own records, and the series may have further members that aren't given here. A pair of members is compared in the methods that have both. The methods disagree on it if two put it in opposite orders, each by more than any stated margin, and it's otherwise too close to tell if one is within that margin. Signs are counted likewise. A percentage is null where the mean size is within the margin. Agreement between methods doesn't show that they're right.", "quantities": [{"quantity": "the reaction's enthalpy at 298 K, in kJ/mol", "methods_and_checks": ["Single points, in Gaussian bases, on PBE0-D3(BJ) structures, with shared vibrational and spin–orbit terms. CCSD(T) is in a triple-zeta basis, with MP2's correction to quadruple zeta. A member may never have been made. The check that follows covers only the members that are marked as within it. On 36 measured main-group bond enthalpies (nearly all to H, halogens or alkyls, and none of them to Ga or In), ωB97M-V is off by a mean of 10 kJ/mol (3.1%), and passes the marks that were set beforehand."], "members": [{"member": "SbH2(OiPr) (Z = H)", "ωB97M-V": 269.2, "PBE0-D3(BJ)": 258.9, "r²SCAN-D4": 253.1, "ωB97M(2)": 280.4, "CCSD(T)": 278.1}, {"member": "SbMe2(OiPr) (Z = Me)", "ωB97M-V": 295.2, "PBE0-D3(BJ)": 282.4, "r²SCAN-D4": 279.7, "ωB97M(2)": 306.7, "CCSD(T)": 304.5}, {"member": "SbCl2(OiPr) (Z = Cl)", "ωB97M-V": 309.4, "PBE0-D3(BJ)": 297.2, "r²SCAN-D4": 295.9, "ωB97M(2)": 323.2, "CCSD(T)": 320.5}, {"member": "Sb(OiPr)3 (Z = OiPr, isopropoxo)", "ωB97M-V": 324.4, "PBE0-D3(BJ)": 309.0, "r²SCAN-D4": 306.7, "ωB97M(2)": 333.7, "CCSD(T)": 334.0}], "agreement": {"margin": 4.0, "all methods": {"on_each_member's_sign": {"agree": 4, "disagree": 0}, "on_each_pair's_order": {"agree": 6, "disagree": 0}}, "PBE0-D3(BJ) against ωB97M-V": {"on_each_member's_sign": {"agree": 4, "disagree": 0}, "on_each_pair's_order": {"agree": 6, "disagree": 0}, "mean_difference": -12.7, "mean_absolute_difference_as_percent_of_the_mean_size": 4.2, "mean_absolute_difference_in_changes_between_members_as_percent_of_their_mean_size": 8.8}, "r²SCAN-D4 against ωB97M-V": {"on_each_member's_sign": {"agree": 4, "disagree": 0}, "on_each_pair's_order": {"agree": 6, "disagree": 0}, "mean_difference": -15.7, "mean_absolute_difference_as_percent_of_the_mean_size": 5.2, "mean_absolute_difference_in_changes_between_members_as_percent_of_their_mean_size": 7.3}, "ωB97M(2) against ωB97M-V": {"on_each_member's_sign": {"agree": 4, "disagree": 0}, "on_each_pair's_order": {"agree": 6, "disagree": 0}, "mean_difference": 11.5, "mean_absolute_difference_as_percent_of_the_mean_size": 3.8, "mean_absolute_difference_in_changes_between_members_as_percent_of_their_mean_size": 7.7}, "CCSD(T) against ωB97M-V": {"on_each_member's_sign": {"agree": 4, "disagree": 0}, "on_each_pair's_order": {"agree": 6, "disagree": 0}, "mean_difference": 9.73, "mean_absolute_difference_as_percent_of_the_mean_size": 3.2, "mean_absolute_difference_in_changes_between_members_as_percent_of_their_mean_size": 3.8}}}, {"quantity": "the length of the bond that breaks, in Å", "methods_and_checks": ["Relaxed in PBE0-D3(BJ), in the DFT code. On 33 measured gas-phase bond lengths, PBE0-D3(BJ) is off by a mean of 0.009 Å (0.5%), and passes the marks that were set beforehand."], "members": [{"member": "SbH2(OiPr) (Z = H)", "PBE0-D3(BJ)": 1.957}, {"member": "SbMe2(OiPr) (Z = Me)", "PBE0-D3(BJ)": 1.979}, {"member": "SbCl2(OiPr) (Z = Cl)", "PBE0-D3(BJ)": 1.919}, {"member": "Sb(OiPr)3 (Z = OiPr, isopropoxo)", "PBE0-D3(BJ)": 1.959}]}]}